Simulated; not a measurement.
{"formula": "Rb2UO2S2", "space_group": "C2/m", "property": "refractive index and optical absorption", "method": {"name": "r²SCAN+rVV10 by independent particles, moved to HSE06's gap, without excitons, local fields, phonons or spin–orbit coupling", "program": "dft", "known_error": "In our tests on 54 crystals with direct gaps over 1.2 eV, it missed the refractive index measured below the gap by 3% on average, while Abbe numbers were about a quarter too high, and absorption near the edge was often only half the measured."}, "notes": ["With an empty 5f shell, the real absorption can begin far under HSE06's gap. UO₃'s begins about 1 eV under it (Wei et al., Chem. Sci. 16, 6744, 2025), and uranyl salts absorb from 2.5 eV (Skrodzki et al., Sci. Rep. 8, 11629, 2018), though our HSE06 gives UO₂F₂ a gap of 5.0 eV. If p, d or f levels of uranium form a band edge, spin–orbit coupling mixes them, which can brighten a weak or forbidden transition, though not one that parity forbids, and can shrink the spread between polarisations. r²SCAN+rVV10 misplaces the f levels of uranium, so the transitions from or to them are unreliable.", "The onsets share the error of HSE06's gap. In our three tests on gaps that end in an empty f level, HSE06 without spin–orbit coupling lay 0 to 1.1 eV above the measured optical gap.", "Coordinates of k are in the reciprocal axes of the conventional cell.", "The remaining notes are on the crystal's structure and ground state.", "The gap in r²SCAN+rVV10 is typically 20 to 30% too narrow, by our tests.", "With spin–orbit coupling a gap in r²SCAN+rVV10 is usually too narrow, so it needn't be nearer the real one than the gap without."], "caution": "Some of these results are doubtful; see the notes after them.", "values": {"refractive_index_at_long_wavelengths": 2.05, "electronic_permittivity": 4.22, "refractive_index_at_589_nm": 2.21, "refractive_index_at_589_nm_by_polarisation": {"at 18° from a": 1.95, "at 12° from c": 2.16, "along b": 2.47}, "birefringence_at_long_wavelengths": 0.315, "birefringence_at_589_nm": 0.522, "abbe_number": 5.9, "onset_of_direct_absorption_at_1_per_μm_eV": 2.77, "onset_above_band_gap_eV": 0.06, "onset_of_direct_absorption_at_10_per_μm_eV": 2.89, "direct_absorption_at_589_nm_per_μm": 0, "efficiency_of_an_ideal_solar_cell_0.5_μm_thick_by_direct_absorption_percent": 7.3}, "structure": {"cell": {"a": 12.857, "b": 4.084, "c": 7.525, "beta": 119.93}, "sites": [["Rb", "4i", 0.1761, 0, 0.6936], ["U", "2a", 0, 0, 0], ["O", "4i", 0.1575, 0, 0.0668], ["S", "4i", 0.456, 0, 0.7323]], "relaxed_in": "r²SCAN+rVV10", "starting_structure": "a guess, made by putting other elements into another crystal's structure, and relaxing or resizing it with learned potentials"}, "ground_state": {"method": "r²SCAN+rVV10", "program": "dft", "energy_above_hull_meV_per_atom": 0, "magnetic_order": "none"}, "notes_on_the_results": {"notes": ["Every transition is moved up by 1.04 eV, which makes the least direct gap 2.76 eV, as in HSE06. The band gap in HSE06 is 2.71 eV, and without phonons nothing is absorbed between the two.", "The transition across r²SCAN+rVV10's least direct gap, at the zone-boundary point k = (0.5, 0.5, 0), is weak: its Kane energy 2|p|²/m is 0.03 eV, as a mean over polarisations. That is summed over the 2 transitions within about 0.03 eV of the lowest. No transition at that point up to 3.0 eV higher has a mean Kane energy of 1 eV.", "Some polarisation reaches 1 per μm at 2.76 eV, and at 2.85 eV all of them do, a spread of 0.09 eV. The first polarisation lies along c and the last at 19° from a, 78° apart.", "Up to 10 eV, the mean ε₂, smoothed by 0.1 eV, has 6 peaks, of which the lowest in energy and the most prominent are 4.9 at 3.3 eV, 2.8 at 4.1 eV, 2.7 at 4.8 eV and 6.9 at 8.4 eV.", "Sunlight (AM1.5G) offers 3.9 mA/cm² above the band gap of 2.71 eV, of which a film 500 nm thick on a mirror, with no reflection at its front, absorbs 3.3. With only the radiative loss of a perfect absorber with that gap, a film's efficiency would be 7.3%.", "Spin–orbit coupling, which is left out, narrows the least direct gap by 0.34 eV, and may move the onsets by as much. The Abbe number would be lower, with the edge so near to blue light. A solar cell's efficiency could be far from this one."]}, "run_times": {"this_property": ["HSE06 single point with band energies (7 atoms, 54 k-points, bands at 7 k-points): 1.9 min on 16 vCPUs (Intel Xeon).", "r²SCAN+rVV10 single point with independent-particle optics (7 atoms, 108 k-points, 72 bands, k·p interpolation between the k-points): 48 s on 4 vCPUs (Intel Xeon).", "r²SCAN+rVV10 single point with independent-particle optics (7 atoms, 108 k-points, 1 k-point for the optics, 25 empty bands): 41 s on 4 vCPUs (Intel Xeon).", "Together these used 37 vCPU-minutes."]}}